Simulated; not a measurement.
{"property": "core-level binding energies and their shifts (XPS)", "surface": "amorphous Ta₂O₅ with 4.7 OH per nm²", "species": "What this step leaves on the surface.", "step": "First ligand exchange, on amorphous Ta₂O₅ with 4.7 OH per nm²: TaCl₅ binds at O–H and loses Cl as HCl", "equation": "O–H* + TaCl₅ → O–TaCl₄* + HCl", "notation": "A star marks what is bound to the surface.", "molecules": ["TaCl₅, tantalum pentachloride", "HCl, hydrogen chloride"], "structure_from": "r²SCAN+rVV10 in our DFT code relaxed it, after a search with a learned potential. In that functional the step's energy is -1.46 eV, where a negative one is downhill. That doesn't show that the step occurs, and the product may have lower forms.", "series": ["Core levels after a step on several surfaces: TaCl₅ binds at X–H and loses Cl as HCl, changing the surface", "Core levels after a step on amorphous Ta₂O₅ with 4.7 OH per nm²: TaL₅ binds at O–H and loses L as HL, changing the ligand L", "Core levels after a step on amorphous Ta₂O₅ with 4.7 OH per nm²: TaCl₅ loses one Cl after another, the first as it arrives from the gas, changing the number of ligands already lost"], "slab": "The slab was cut from a glass that the learned potential PET-MAD-S 1.6 quenched from the melt, and that r²SCAN+rVV10 relaxed to zero stress. Its lower part is held, and carries three split water molecules. That potential placed the water, and annealed the slab, and r²SCAN+rVV10 then chose among several forms. Here its cell has 66 O, 25 Ta, 11 H and 4 Cl in all, on 1.27 nm², which makes 0.79 of the added species per nm². This is one patch of 1.3 nm² of one glass, whose sites differ from each other and from other patches'. The clean face is metastable, as a rearranged form of a slab of 102 atoms lies about 1.0 eV lower in r²SCAN+rVV10.", "definition": "A binding energy is the energy that takes one electron out of that atom's core shell, with the other electrons relaxed and the nuclei held, as in the main line of an X-ray photoelectron spectrum (XPS). It counts from the clean face's vacuum level, with the substrate's own lines held where they are on the clean face, as spectra are aligned in practice. A measured spectrum counts from the sample's Fermi level, and so lies several eV lower, so it's the distances between the lines here, the substrate's included, that compare with one. A shift is this line less the other, so that a positive one is a higher binding energy. Its initial-state part is the change in the depth of the shell's Kohn–Sham level without a hole, and its final-state part is the rest, which is negative where the hole is better screened. Satellites, multiplets and vibrations are left out.", "method": "Plane-wave PAW DFT in VASP 6.6.1, in r²SCAN, HSE06 and PBEsol, all on that one structure, with a cutoff of 450 eV, real-space projectors, Gaussian smearing of 0.05 eV, the Γ point, and the Coulomb kernel cut off across the vacuum. The PAW files are O, Ta_pv, H and Cl_GW. Each energy is the difference of two self-consistent total energies, with and without the hole (ΔSCF). The hole is spherical and has no spin, and the rest of the core is frozen. The runs have no spin. The electron leaves the slab. Our own classical correction turns the thin slab, with a hole in every cell, into a thick solid with one hole. It treats the hole as a charge in a layered dielectric (after Komsa and Pasquarello, Phys. Rev. Lett. 110, 095505, 2013), whose permittivity is the slab's own answer to a field in r²SCAN. With a hole the bands' fillings are held, with few or no empty bands, so VASP's warnings of too few bands and of their order are expected. The energy is minimised until a step gains under 3 meV, or for at most 16 steps (twice, if those still gain over 30), in PBEsol from the ground state's orbitals, and then in each other functional from the last one's. That aims at the state which grows out of the ground state, though where the hole pulls an empty level down, electrons can drift into it. Charges are Bader's, from critic2, and count the hole's own. They're only a rough guide to a shift, since a hole makes its atom's basin swell, and the border between two atoms of one element moves easily. So a species' gain of Bader electrons overstates what the hole draws from the slab, most of all where its atom is bonded to the surface. A bond here is a distance within about 0.4 Å of the sum of two covalent radii.", "scale": "The calculation gives only differences, so each functional is made to match one measured line of each element, which no shift depends on: Ta 4f7/2 at 21.6 eV from the Fermi level in tantalum (as given by the X-Ray Data Booklet), with HSE06 made to match r²SCAN on TaCl5 gas instead; Cl 2p3/2 at 207.39 eV in HCl gas (as given by Beach, 1985); O 1s at 539.9 eV in H2O gas (as given by Ozaki et al., 2016). ", "known_errors": "Our lab check was on OH, water and small molecules on oxides, half of them on TiO₂. r²SCAN missed 14 measured shifts between two lines of one element in one sample by 0.30 eV on average, or 11% of their mean size (HSE06 by 0.31 eV and PBEsol by 0.29 eV), and by 1.1 at most, and had the right sign in 14 of the 14 of 0.2 eV or more. It missed 4 distances between lines of unlike elements by 0.34 eV on average, or 0.16% (HSE06 by 0.26 eV and PBEsol by 0.53 eV), and by 0.5 at most. That met our own marks. It had no case like this one, with such a species on this sort of substrate, so these values' errors may be larger. A transition metal's own line in a compound is less sure: r²SCAN missed 6 measured shifts of Ti, Cr, Fe and Co between gases by 0.45 eV on average, or 18% (HSE06 by 0.30 eV). The scale of Ta is set in a metallic crystal, and carries over to other materials less well. On such scales r²SCAN's binding energies of gases were off from measurements by -0.1 to +0.1 eV for Sn, -1.2 to -0.3 eV for Ti, -1.1 to -0.3 eV for Cr, +0.3 to +0.4 eV for Fe and +0.2 to +0.9 eV for Co (at most 0.3%), and no other element was tested. A distance between such a line and another element's has that error too, and shifts between like compounds should be surer. On the molecules by which we chose the PAW files, r²SCAN's shifts differed on average from those of all-electron PySCF, whose whole core relaxes, by 0.19 eV for Ta (6%; 3 molecules; 0.07 eV in the final-state part alone), 0.09 eV for Cl (3%; 7 molecules; 0.03 eV in the final-state part alone) and 0.03 eV for O (2%; 8 molecules; 0.05 eV in the final-state part alone). In tests on a few insulators and semiconductors, a line moved by 0.03 eV on average and 0.16 at most with the holes twice as far apart, at the same coverage (21 holes, in PBEsol); by 0.03 eV on average and 0.10 at most with a thicker slab (9 holes, in PBEsol); by 0.01 eV on average and 0.08 at most with a finer k-mesh (15 holes, in PBEsol); by 0.03 eV on average and 0.13 at most with a cutoff of 600 eV and exact projectors (9 holes, in r²SCAN). Between our thin slabs of one compound, the distance of the substrate's own lines from each other varies by up to about 0.4 eV (0.7 in SrTiO₃). No shift of a surface species from a free molecule was checked against measurements, and such a one also has the error of the face's vacuum level. The lines are for this coverage, and include the field of the species in the other cells. In three PBEsol tests outside metals, a quarter of the coverage moved a line by 0.14 to 0.37 eV, or 14 to 27% of the species' change to the vacuum level. A line also depends on its structure: bonds 0.02 Å shorter moved one molecule's Hf 4f by 0.22 eV.", "doubts_on_the_structure": ["Each line's atom is described by its bonds in the structure that was used."], "substrate": {"about": "Its own lines are of a hole on one atom near the clean slab's middle, which is only 6 Å under its outermost atoms, moved by their initial-state shifts to the mean of that element's atoms there.", "binding_energy_eV": {"Ta 4f7/2": {"r²SCAN": 31.09, "HSE06": 31.19, "PBEsol": 30.48}, "O 1s": {"r²SCAN": 535.23, "HSE06": 535.32, "PBEsol": 535.34}}, "standard_deviation_of_those_atoms'_levels_in_r²SCAN_eV": {"Ta": 0.24, "O": 0.39}, "electronic_permittivity_in_the_slab's_middle_in_r²SCAN": 4.7, "change_of_the_vacuum_level_from_the_clean_face's_in_r²SCAN_eV": 0.95}, "lines": [{"line": "Ta 4f7/2", "atom": "Ta1", "which_is": "Ta in Cl4Ta, bonded to 4 Cl, and to O of the surface", "atoms_like_it_with_itself": 1, "bond_lengths_ang": {"Cl": [2.3, 2.33, 2.33, 2.4], "surface O": [1.77]}, "height_over_the_clean_face's_outermost_heavy_atom_ang": 0.2, "binding_energy_eV": {"r²SCAN": 31.39, "HSE06": 31.42, "PBEsol": 30.78}, "shifts": [{"from": "the substrate's own line", "eV": {"r²SCAN": 0.31, "HSE06": 0.23, "PBEsol": 0.3}, "initial-state_part_in_r²SCAN_eV": 0.12, "final-state_part_in_r²SCAN_eV": 0.19}, {"from": "free TaCl5's Ta bonded to 5 Cl", "eV": {"r²SCAN": -2.45, "HSE06": -2.42, "PBEsol": -2.47}, "initial-state_part_in_r²SCAN_eV": -1.53, "final-state_part_in_r²SCAN_eV": -0.92}], "in_r²SCAN": {"bader_charge_without_and_with_the_hole_e": [2.58, 2.34], "species'_gain_of_bader_electrons_with_the_hole": 0.36, "correction_for_the_hole's_images_already_included_eV": 2.76}}, {"line": "Cl 2p3/2", "atom": "Cl2", "which_is": "Cl in Cl4Ta, bonded to Ta", "atoms_like_it_with_itself": 4, "bond_lengths_ang": {"Ta": [2.4]}, "hydrogen_bonds": ["accepted from O, 2.20 Å from the H"], "height_over_the_clean_face's_outermost_heavy_atom_ang": 0.4, "binding_energy_eV": {"r²SCAN": 203.67, "HSE06": 203.73, "PBEsol": 203.66}, "shifts": [{"from": "free TaCl5's Cl bonded to Ta (the mean of 5 such atoms, at 205.97 eV in r²SCAN, which lie from 205.54 to 206.26)", "eV": {"r²SCAN": -2.3, "HSE06": -2.28, "PBEsol": -2.3}, "initial-state_part_in_r²SCAN_eV": -1.47, "final-state_part_in_r²SCAN_eV": -0.83}], "in_r²SCAN": {"bader_charge_without_and_with_the_hole_e": [-0.62, 0.06], "species'_gain_of_bader_electrons_with_the_hole": 0.15, "range_of_the_like_atoms'_initial-state_shifts_from_this_one_eV": [-0.03, 0.15], "correction_for_the_hole's_images_already_included_eV": 2.79}}, {"line": "O 1s", "atom": "O3", "which_is": "surface O bonded to Ta, and to Ta of the species", "atoms_like_it_with_itself": 1, "bond_lengths_ang": {"Ta": [2.11], "species Ta": [1.77]}, "height_over_the_clean_face's_outermost_heavy_atom_ang": -1.0, "binding_energy_eV": {"r²SCAN": 535.96, "HSE06": 535.98, "PBEsol": 535.99}, "shifts": [{"from": "the substrate's own line", "eV": {"r²SCAN": 0.72, "HSE06": 0.67, "PBEsol": 0.65}, "initial-state_part_in_r²SCAN_eV": 0.58, "final-state_part_in_r²SCAN_eV": 0.14}], "in_r²SCAN": {"bader_charge_without_and_with_the_hole_e": [-1.06, -0.67], "correction_for_the_hole's_images_already_included_eV": 2.7}}, {"line": "O 1s", "atom": "O4", "which_is": "surface O bonded to 2 H and Ta", "atoms_like_it_with_itself": 1, "bond_lengths_ang": {"H": [0.97, 0.98], "Ta": [2.27]}, "hydrogen_bonds": ["donated to Cl, 2.20 Å from the H"], "height_over_the_clean_face's_outermost_heavy_atom_ang": -2.0, "binding_energy_eV": {"r²SCAN": 538.57, "HSE06": 538.64, "PBEsol": 538.42}, "shifts": [{"from": "the substrate's own line", "eV": {"r²SCAN": 3.34, "HSE06": 3.32, "PBEsol": 3.08}, "initial-state_part_in_r²SCAN_eV": 1.36, "final-state_part_in_r²SCAN_eV": 1.98}], "in_r²SCAN": {"bader_charge_without_and_with_the_hole_e": [-1.3, null], "correction_for_the_hole's_images_already_included_eV": 2.5}}, {"line": "O 1s", "atom": "O5", "which_is": "surface O bonded to 2 Ta", "atoms_like_it_with_itself": 1, "bond_lengths_ang": {"Ta": [1.88, 1.97]}, "height_over_the_clean_face's_outermost_heavy_atom_ang": -1.9, "binding_energy_eV": {"r²SCAN": 534.66, "HSE06": 534.67, "PBEsol": 534.75}, "shifts": [{"from": "the substrate's own line", "eV": {"r²SCAN": -0.57, "HSE06": -0.65, "PBEsol": -0.59}, "initial-state_part_in_r²SCAN_eV": -0.55, "final-state_part_in_r²SCAN_eV": -0.02}], "in_r²SCAN": {"bader_charge_without_and_with_the_hole_e": [-1.15, -0.72], "correction_for_the_hole's_images_already_included_eV": 2.44}}], "agreement_of_the_functionals": {"shifts_whose_sign_they_agree_on": 6, "shifts_whose_sign_they_disagree_on": 0, "their_mean_span": "0.09 eV, or 6% of the shifts' mean size"}, "clean_face's_top_atoms'_binding_energies_in_r²SCAN_eV": ["O bonded to H and Ta, 1.2 Å deep: 535.55", "O bonded to H and Ta, 0.3 Å deep: 537.35", "Ta bonded to 5 O, 3.6 Å deep: 30.95", "O bonded to H and 2 Ta, 1.8 Å deep: 536.95", "O bonded to 2 Ta, 3.0 Å deep: 535.31", "Ta bonded to 6 O, 2.8 Å deep: 30.89", "O bonded to 3 Ta, 2.8 Å deep: 535.59"], "structure": {"about": "In Å, with z along the outward normal. The atoms with lines are numbered, and the rest of the species and the slab's nearest atoms follow.", "cell_ang": [[11.128, 0.0, 0.0], [-0.443, 11.412, 0.0], [0.0, 0.0, 25.0]], "atoms": ["Ta1 0.00 0.00 0.00", "Cl2 -1.03 -2.16 0.18", "O3 1.25 -0.45 -1.17", "O4 0.13 -3.78 -2.24", "O5 3.33 1.12 -2.14", "Cl 0.79 -0.34 2.14", "Cl -1.97 0.68 -1.05", "Cl 0.56 2.26 0.20", "H -0.46 -4.54 -2.13", "H -0.01 -3.22 -1.45", "Ta 2.14 -0.02 -3.04", "Ta 3.96 2.98 -2.07", "Ta -0.29 -2.74 -4.21", "O -1.21 -4.69 -4.31", "O 0.99 -1.60 -3.56", "O 3.61 -1.46 -2.83", "O 2.27 3.56 -2.70", "O 4.67 2.67 -3.94", "O 3.81 2.96 -0.19", "O 0.84 1.36 -3.27", "H 3.34 2.35 0.39", "O 5.95 2.10 -1.98", "O -1.86 -2.02 -3.22", "O 2.78 0.29 -4.82", "H 6.27 1.54 -1.26", "O 0.92 -4.01 -5.18", "Ta 6.17 1.56 -3.97", "O 6.63 -0.14 -3.22"]}, "run_times": ["the ground state of a slab in VASP, in PBEsol and then r²SCAN and then HSE06, with its answer to a field (106 atoms): 1,668 s on 16 vCPUs (AMD EPYC).", "a core hole of a slab in VASP, in PBEsol and then r²SCAN and then HSE06, 5 runs (106 atoms): 857 to 1,185 s each on 16 vCPUs (AMD EPYC, Intel Xeon)."]}